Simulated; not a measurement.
{"formula": "Sc3ZrCu4", "space_group": "P4/mmm", "property": "magnetic ordering temperature, exchange couplings and magnons", "method": {"name": "r²SCAN linear response, with a classical Monte Carlo", "program": "The DFT code and UppASD 6.0.2"}, "notes": ["The spins are turned slightly, with all the electrons free to relax, and the energy is mapped on E = −Σ J e·e over pairs of unit vectors, so a positive J favours parallel spins.", "The Curie–Weiss temperature is much rougher than an ordering temperature, and can have the wrong sign where couplings compete.", "A coupling's neighbours are the number of such pairs that an atom of its first site has, on average.", "The remaining notes are on the crystal's structure and ground state.", "r²SCAN can give a metal moments that are too large, or that the real one lacks, and can choose the wrong order."], "caution": "Some of these results are doubtful; see the notes after them.", "structure": {"cell": {"a": 3.235, "c": 13.03}, "sites": [["Sc", "1a", 0, 0, 0], ["Sc", "2g", 0, 0, 0.2481], ["Zr", "1b", 0, 0, 0.5], ["Cu", "2h", 0.5, 0.5, 0.1237], ["Cu", "2h", 0.5, 0.5, 0.3717]], "relaxed_in": "r²SCAN", "starting_structure": "a calculated one from the Alexandria database"}, "values": {"curie_temperature_K": 152, "mean_field_temperature_K": 251, "curie_weiss_temperature_K": 251, "model_keeps_the_order": true, "magnon_bandwidth_meV": 320, "mean_spins_with_what_they_induce_μB": {"Zr": 0.74}, "chief_couplings": [{"pair": "Zr–Zr", "distance_Å": 3.23, "neighbours": 4, "J_meV": 15.5}, {"pair": "Zr–Zr", "distance_Å": 4.57, "neighbours": 4, "J_meV": -0.8}, {"pair": "Zr–Zr", "distance_Å": 6.47, "neighbours": 4, "J_meV": 1.0}, {"pair": "Zr–Zr", "distance_Å": 9.7, "neighbours": 4, "J_meV": -1.2}, {"pair": "Zr–Zr", "distance_Å": 10.23, "neighbours": 8, "J_meV": 0.6}, {"pair": "Zr–Zr", "distance_Å": 13.03, "neighbours": 2, "J_meV": 0.8}]}, "ground_state": {"method": "r²SCAN", "program": "dft", "energy_above_hull_meV_per_atom": 17, "magnetic_order": "ferromagnetic", "kind_of_order_is_decided_in_this_method": false}, "notes_on_the_results": {"notes": ["In this calculation it is a metal.", "All of one atom's couplings add up to: Zr +64.9 meV. The model fades them out between 12 and 24 Å, and each sum is of the faded ones, though the chief couplings are given whole.", "In the model this order is stable against every small turn, so no spiral, canting or other order lies lower.", "Moments this small change their size as they turn, which the model leaves out, so the temperatures may be wrong by a factor of two or more.", "The magnons are from linear spin-wave theory without anisotropy, and the stiffness D of ħω = Dq² is 516 meV Å², the geometric mean of three principal values that run from 400 to 590. That is an exchange stiffness A of 1.1 pJ/m. But the long waves depend too much on distant couplings for that to be given as a value. The higher magnons would be broadened by the electrons' spin flips. The model holds these small moments at a fixed size, so its magnons may be far off.", "The response is on a k-mesh of 648 points, with a smearing of 0.1 eV.", "A metal's distant couplings converge slowly. In our test on 142 metals of up to 16 atoms, by the force theorem, a k-mesh 1.5 times as fine, with the couplings faded out by 36 Å, changed the mean-field temperature by a median 1%. It changed those stiffnesses and magnon speeds that we would give as values by a median 3%, and one in ten by over 14%, and it reversed the order's stability against small turns in 9 of the metals.", "The remaining notes are on the crystal's structure and ground state.", "The magnetic order is undecided, since the lowest states are too close to rank with confidence."]}, "run_times": {"this_property": ["r²SCAN single point (8 atoms, 98 k-points, spin-polarised, light settings): 15 s on 4 vCPUs (Intel Xeon).", "r²SCAN single point with exchange couplings (8 atoms, 648 k-points, spin-polarised): 3.4 min on 8 vCPUs (Intel Xeon).", "UppASD, classical Heisenberg Monte Carlo temperature scan with the model's ground state and spin waves (1 spin and 209 couplings per cell, supercells of some thousands of spins): 3.4 min on 2 vCPUs (Intel Xeon).", "Together these used 35 vCPU-minutes."]}}